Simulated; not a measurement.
{"formula": "SrMg2In9", "space_group": "P4/mmm", "property": "orbital make-up of the electronic states", "method": {"name": "r²SCAN, with Löwdin's projections of the states", "program": "our DFT code", "known_error": "In our tests on 61 crystals, our DFT code and VASP agreed within 0.05 eV on a centre and 1 point on a share nine times in ten, but another choice of orbitals often changes a share by 10 to 60% of itself, and typically moves a centre by 0.1 eV, or by 0.3 for an early metal's d and 0.7 for a metal's p."}, "notes": ["Our DFT code projects the states on free atoms' orbitals, made orthogonal by Löwdin's method, and our own script averages over energy, so counts and shares are approximate.", "A shell's centre is the mean energy of the middle 80% of its filled states, over all its element's atoms, and its marks are the means around their 10% and 90% points. Its count includes its share of the bonds, so a formally empty shell has one too.", "Energies are from the Fermi level, and states are counted down to −17 eV. A shell may have gaps between its marks, so its centre is a mean and needn't be a level. Weight in a distant band can pull a mark far out, and the centre too.", "Densities of states are of both spins, and are converged to about 5%, except beside narrow peaks and in dips. Those at the Fermi level are averaged over about 0.1 eV, so beside a steep edge they take in its tail.", "The rest of the states lies in shells that aren't named, such as most elements' outer s, or in no orbital, as between the atoms. Most metals' empty p shells aren't projected on, so their neighbours' counts and shares take in part of that weight.", "The empty d shell of Sr is projected on for the shares, and not for the counts.", "The d shell of Sr is wide enough to take in part of the neighbours' states, so its weight at the Fermi level can be too high.", "These states are calculated without spin–orbit coupling, which would split In 5p."], "structure": {"cell": {"a": 4.69, "c": 13.938}, "sites": [["Sr", "1a", 0, 0, 0], ["Mg", "2g", 0, 0, 0.3376], ["In", "1c", 0.5, 0.5, 0], ["In", "2e", 0, 0.5, 0.5], ["In", "2h", 0.5, 0.5, 0.3375], ["In", "4i", 0, 0.5, 0.1812]], "relaxed_in": "r²SCAN", "starting_structure": "a calculated one from the Alexandria database"}, "values": {"filled_shells": {"In 5s": {"electrons_per_atom": 1.3, "centre_eV": -4.97, "lower_mark_eV": -8.3, "upper_mark_eV": -1.3}, "In 5p": {"electrons_per_atom": 2.1, "centre_eV": -3.11, "lower_mark_eV": -7.2, "upper_mark_eV": -0.6}}, "states_at_the_fermi_level_per_eV_per_atom": 0.44, "mean_states_per_eV_per_atom_in_ranges_from_the_fermi_level": {"−1.5 to 0 eV": 0.42, "−0.3 to 0 eV": 0.38, "0 to 0.3 eV": 0.48, "0 to 1.5 eV": 0.46}, "shares_at_the_fermi_level_percent": {"In 5p": 60, "In 5s": 19, "Sr 4d": 10, "the rest": 11}, "states_at_the_fermi_level_per_eV_per_atom_of_its_element": {"Sr 4d": 0.51, "In 5s": 0.11, "In 5p": 0.35}}, "ground_state": {"method": "r²SCAN", "program": "our DFT code", "energy_above_hull_meV_per_atom": 53, "magnetic_order": "none"}, "notes_on_the_results": {"notes": ["Within 1.5 eV of the Fermi level the density of states, per eV and atom and averaged over about 0.1 eV, is highest (0.51) at +0.25 eV. Within 1.5 eV of the Fermi level it is lowest (0.33) at −0.30 eV."]}, "run_times": {"this_property": ["Our DFT code, r²SCAN single point with density of states, 2 runs (12 atoms, 192 k-points, 980-point k-mesh for the density of states): 22 to 23 s each on 16 vCPUs (AMD EPYC).", "Of these, the runs added for the analysis of the shells (methods run: r²SCAN) used 5.9 vCPU-minutes.", "Of these, the runs added for the analysis of the Fermi level (methods run: r²SCAN) used 6.1 vCPU-minutes.", "A calculation may also rest on runs that weren't added for it."]}}